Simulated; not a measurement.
{"formula": "ScTiRh", "space_group": "P4/nmm", "property": "magnetic ordering temperature, exchange couplings and magnons", "method": {"name": "r²SCAN linear response, with a classical Monte Carlo", "program": "The DFT code and UppASD 6.0.2"}, "notes": ["These values belong to the calculated collinear order, which may well not be the real one, and another order would have others.", "The spins are turned slightly, with all the electrons free to relax, and the energy is mapped on E = −Σ J e·e over pairs of unit vectors, so a positive J favours parallel spins.", "The Curie–Weiss temperature is much rougher than an ordering temperature, and can have the wrong sign where couplings compete.", "A coupling's neighbours are the number of such pairs that an atom of its first site has, on average.", "The remaining notes are on the crystal's structure and ground state.", "r²SCAN can give a metal moments that are too large, or that the real one lacks, and can choose the wrong order."], "caution": "Some of these results are doubtful; see the notes after them.", "structure": {"origin_choice": 2, "cell": {"a": 3.133, "c": 10.463}, "sites": [["Sc", "2c", 0.25, 0.25, 0.1122], ["Ti", "2c", 0.25, 0.25, 0.4169], ["Rh", "2c", 0.25, 0.25, 0.7262]], "relaxed_in": "r²SCAN", "starting_structure": "a calculated one from the Alexandria database"}, "values": {"curie_temperature_K": 217, "mean_field_temperature_K": 524, "curie_weiss_temperature_K": 524, "model_keeps_the_order": true, "magnon_bandwidth_meV": 730, "spin_wave_stiffness_meV_Å2": 290, "exchange_stiffness_pJ_per_m": 1.5, "mean_spins_with_what_they_induce_μB": {"Sc": 0.66}, "chief_couplings": [{"pair": "Sc–Sc", "distance_Å": 3.13, "neighbours": 4, "J_meV": 12.6}, {"pair": "Sc–Sc", "distance_Å": 3.23, "neighbours": 4, "J_meV": 35.1}, {"pair": "Sc–Sc", "distance_Å": 4.43, "neighbours": 4, "J_meV": -9.5}, {"pair": "Sc–Sc", "distance_Å": 5.48, "neighbours": 8, "J_meV": -4.1}, {"pair": "Sc–Sc", "distance_Å": 7.01, "neighbours": 8, "J_meV": 1.1}, {"pair": "Sc–Sc", "distance_Å": 7.05, "neighbours": 4, "J_meV": 1.5}, {"pair": "Sc–Sc", "distance_Å": 13.73, "neighbours": 8, "J_meV": 0.11}, {"pair": "Sc–Sc", "distance_Å": 13.73, "neighbours": 4, "J_meV": -0.05}, {"pair": "Sc–Sc", "distance_Å": 13.73, "neighbours": 8, "J_meV": 0.0}]}, "ground_state": {"method": "r²SCAN", "program": "dft", "energy_above_hull_meV_per_atom": 80, "magnetic_order": "ferromagnetic", "kind_of_order_is_decided_in_this_method": false}, "notes_on_the_results": {"notes": ["In this calculation it is a metal.", "All of one atom's couplings add up to: Sc +135 meV. The model fades them out between 12 and 24 Å, and each sum is of the faded ones, though the chief couplings are given whole.", "In the model this order is stable against every small turn, so no spiral, canting or other order lies lower.", "Moments this small change their size as they turn, which the model leaves out, so the temperatures may be wrong by a factor of two or more. Couplings that oppose this order cancel 37% of those that favour it. The Monte Carlo's figure is sensitive to errors in that share.", "The magnons are from linear spin-wave theory without anisotropy. Their stiffness is the geometric mean of three principal values that run from 210 to 530 meV Å². The higher magnons would be broadened by the electrons' spin flips. The model holds these small moments at a fixed size, so its magnons may be far off.", "The response is on a k-mesh of 972 points, with a smearing of 0.1 eV.", "A metal's distant couplings converge slowly. In our test on 142 metals of up to 16 atoms, by the force theorem, a k-mesh 1.5 times as fine, with the couplings faded out by 36 Å, changed the mean-field temperature by a median 1%. It changed those stiffnesses and magnon speeds that we would give as values by a median 3%, and one in ten by over 14%, and it reversed the order's stability against small turns in 9 of the metals.", "The remaining notes are on the crystal's structure and ground state.", "The magnetic order is undecided, since a rougher run with opposed spins, which are slight within the atomic spheres, ended near or below parallel spins and wasn't followed up."]}, "run_times": {"this_property": ["r²SCAN single point (6 atoms, 144 k-points, spin-polarised, light settings): 9 s on 4 vCPUs (Intel Xeon).", "r²SCAN single point with exchange couplings (6 atoms, 972 k-points, spin-polarised): 12 min on 8 vCPUs (Intel Xeon).", "UppASD, classical Heisenberg Monte Carlo temperature scan with the model's ground state and spin waves (2 spins and 1,120 couplings per cell, supercells of some thousands of spins): 7.2 min on 2 vCPUs (Intel Xeon).", "Together these used 1.8 vCPU-hours."]}}